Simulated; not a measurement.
{"formula": "Ge3Sb2O9", "space_group": "P6_3/m", "property": "Bader charges", "method": {"name": "r²SCAN+rVV10, with Bader's analysis of the density", "program": "our DFT code", "known_error": "In our tests on over 100 crystals, our DFT code's and VASP's mean charges of an element differed by 0.01 e in the median, and by about 0.3 e at most, in perchlorates, where our DFT code's match a calculation with all the electrons."}, "notes": ["A Bader charge is not an oxidation state: in a salt it's usually smaller, and in an alloy it also counts how the atoms share the space.", "Our own script averages the atoms' charges, and gives any maximum of the density on a bond between two like atoms of a non-metal or metalloid to those atoms.", "The values leave out spin–orbit coupling.", "The remaining notes are on the crystal's structure and ground state.", "The gap in r²SCAN+rVV10 is typically 20 to 30% too narrow, by our tests."], "values": {"mean_charges_e": {"Ge": 2.52, "Sb": 2.09, "O": -1.3}, "mean_basin_volumes_Å3": {"Ge": 7.9, "Sb": 18.7, "O": 15.8}}, "structure": {"cell": {"a": 7.061, "c": 9.54}, "sites": [["Ge", "6h", 0.0815, 0.29, 0.25], ["Sb", "4f", "1/3", "2/3", 0.5184], ["O", "6h", 0.2649, 0.1917, 0.25], ["O", "12i", 0.0976, 0.433, 0.0985]], "relaxed_in": "r²SCAN+rVV10", "starting_structure": "a measured one from the Crystallography Open Database"}, "ground_state": {"method": "r²SCAN+rVV10", "program": "our DFT code", "energy_above_hull_meV_per_atom": 54, "magnetic_order": "none"}, "run_times": {"this_property": ["Our DFT code, r²SCAN+rVV10 single point with Bader charges (28 atoms, 108 k-points): 16 s on 16 vCPUs (AMD EPYC)."]}}